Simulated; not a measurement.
{"formula": "AgIn2PSe2", "space_group": "I-4m2", "property": "point defect", "of": {"defect": "Se vacancy"}, "method": {"name": "DD-RSH-CAM supercell at one k-point, with the atoms held where r²SCAN+rVV10 left them after a search in PBEsol, and corrected for its size", "program": "VASP 6.6.1, with our DFT code for the band gap and the permittivities, and pydefect 0.10.1 for the correction", "known_error": "Seven anion vacancies' levels were 0.2 eV from measured ones on average."}, "notes": ["Those differ slightly, which adds to the error of any difference between the runs, and can by itself fail a check.", "Only the nearest neighbours are listed, so longer bonds may be left out.", "The remaining notes are on the crystal's structure and ground state.", "r²SCAN+rVV10 puts Cu's and Ag's filled d levels too high, so such a compound's gap is typically 0.6 to 1.1 eV too narrow, and can close."], "caution": "Some of these results are doubtful; see the notes after them.", "structure": {"cell": {"a": 4.18, "c": 18.456}, "sites": [["Ag", "2a", 0, 0, 0], ["In", "4e", 0, 0, 0.3289], ["P", "2c", 0, 0.5, 0.25], ["Se", "4f", 0, 0.5, 0.5865]], "relaxed_in": "r²SCAN+rVV10", "starting_structure": "a calculated one, made by putting other elements into a structure from the Materials Project or the Crystallography Open Database and relaxing it with the learned potential PET-OMat"}, "values": {"host_band_gap_eV": 1.11, "stable_charges": [2, 0], "transition_levels": [{"charges": "+2/0", "above_valence_band_eV": 0.43, "below_conduction_band_eV": 0.68}]}, "ground_state": {"method": "r²SCAN+rVV10", "program": "our DFT code", "energy_above_hull_meV_per_atom": 16, "magnetic_order": "none"}, "notes_on_the_results": {"notes": ["Charges from +2 to −2 were calculated, in a supercell of 54 atoms whose images lie 12.5 Å apart. There, at one mean-value k-point, away from Γ, VASP relaxed 13 defect structures with PBEsol, and then, with r²SCAN+rVV10, the best at each charge that the defect held. A relaxation stops, often at its first step in the second functional, once it is predicted to gain under 4 meV more in the first or 8 meV in the second, and that gain is counted. One that runs out of steps may have up to 50 meV left. The size correction (after Kumagai and Oba) uses a static permittivity of 10.1 to 11.3 by axis, from our DFT code's perturbation theory with r²SCAN. That functional gives this crystal a direct gap of only 0.37 eV, so the permittivity is a rough one, from a coarse k-mesh that avoids the points of high symmetry.", "VASP then ran DD-RSH-CAM on five of the defect's structures and on the perfect cell, with the atoms held. Those are the states that were stable in r²SCAN or might become so, and the hybrid hasn't tested any other charge. The valence-band top is the perfect cell's highest level, moved by r²SCAN's step from its k-point to the true top, and the gap of 1.1 eV is DD-RSH-CAM's by our DFT code. DD-RSH-CAM's share of exact exchange falls from 100% at short range to 11% at long range, which is the inverse of the crystal's electronic permittivity, and is half way between at 0.4 Å.", "As the Fermi level rises through the gap, the defect's charge goes from +2 to 0. (+2/0) lies 0.43 eV above the valence-band top and 0.68 eV below the conduction-band bottom. It takes more than one electron at once (negative U), and there the charge +1 lies 0.22 eV higher. No negative state was found to be stable in the gap (though the crossing (0/−1) lies only 0.06 eV inside the conduction band).", "Counting from the valence-band top, the study from r²SCAN+rVV10's energies, in HSE06's gap of 0.9 eV, has (0/−1) at 0.84 eV. That puts (0/−1) 0.02 eV below HSE06's conduction-band bottom.", "At a charge of +2, its 2 nearest In (at first 2.61 Å away) move about 0.5 Å outwards, and its 2 nearest Ag (at first 2.63 Å away) move about 0.65 Å outwards. At a charge of 0, one Ag atom nearby moves 1.1 Å towards the site, and then has 3 Se at 2.75 to 3.18 Å, 1 Ag at 2.76 Å and 2 In at 3.05 to 3.11 Å, while one other Ag atom moves 1.1 Å towards the site.", "Not every starting structure settled in the search for a distortion that traps an electron at a charge of +2, so a lower state at a charge of +1 may have been missed."]}, "run_times": {"this_property": ["Our DFT code, r²SCAN DFPT permittivity and Born charges with their ground state (6 atoms, 243 k-points, further k-points of its own for the field's response): 28 s on 16 vCPUs (AMD EPYC).", "Our DFT code, RPA@r²SCAN dielectric matrix at one q-point with its ground state (6 atoms, 9 k-points, 673 empty bands, 150 eV screening cutoff): 22 s on 16 vCPUs (AMD EPYC).", "Our DFT code, DD-RSH-CAM single point (6 atoms, 147 k-points): 56 s on 16 vCPUs (AMD EPYC).", "Our DFT code, r²SCAN single point, 2 runs (6 atoms): 8 s (64 k-points) and 12 s (243 k-points) on 4 vCPUs (AMD EPYC).", "Our DFT code, r²SCAN single point with band energies, 4 runs (6 atoms): from 8 s (147 k-points, bands at 4 k-points) to 20 s (144 k-points, bands at 92 k-points) on 4 vCPUs (AMD EPYC), summing to 49 s.", "Our DFT code, HSE06 single point, 2 runs (6 atoms, 147 k-points): 35 to 42 s each on 16 vCPUs (AMD EPYC).", "Our DFT code, r²SCAN DFPT permittivity and Born charges with their ground state (6 atoms, 64 k-points): 3.1 min on 4 vCPUs (AMD EPYC).", "Our DFT code, r²SCAN DFPT Γ-point phonons with their ground state (6 atoms, 64 k-points): 12 min on 4 vCPUs (AMD EPYC).", "pydefect, finite-size charge corrections, 18 runs: 2 to 5 s each on 4 vCPUs, summing to 43 s.", "Its runs, timed or not, include those on the perfect crystal, and the semilocal search for the defect's structures."]}}